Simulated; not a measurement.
{"material": "P4/nmm LaOBr(001) on Fm-3m Ag(100)", "what": "A dielectric film's permittivity, and the inverse capacitance of its ideal interface, calculated in r²SCAN+rVV10", "check_against_measurements": "The interface capacitance from this method failed its check against measurements, so it is only an ideal, abrupt interface's and shouldn't be taken for a real device's. On six measured capacitors it did worse than guessing, being about 60 m²/F too low for two of amorphous Al₂O₃, for which sapphire stood in, and from 7 too low to 9 too high for the others. The permittivities were far better than guessing, but also missed the bars that were set beforehand: the static one through a few crystals with soft modes, and the electronic one narrowly.", "cell": {"method": "Both lattices are from r²SCAN+rVV10 in VASP, and the electrode is strained to fit the film. This is the pair's smallest fit, whose faces needn't be those that would grow. The learned potential PET-MAD, with D3's dispersion, relaxed 32 placings and chose the endings and how the two lie. r²SCAN+rVV10 in our DFT code then relaxed the stack to 0.01 eV/Å, within any symmetry that it nearly had, and with the electrode's last 3 Å held where that potential left it. The DFT runs have no spin. It wasn't searched for unstable modes, and nothing tests whether the two would react.", "film": {"bulk_lattice_lengths_A": [4.143, 4.143, 7.401], "atoms": 30, "thickness_between_outer_atoms_A": 35.1, "plane_at_the_interface_before_relaxing": "1 Br"}, "electrode": {"bulk_lattice_lengths_A": [4.083, 4.083, 4.083], "atoms": 10, "thickness_between_outer_atoms_A": 7.9, "plane_at_the_interface_before_relaxing": "2 Ag", "strain_in_the_plane": "+1.5% and +1.5%"}, "shortest_distance_across": "3.13 Å, from the electrode's Ag to the film's Br"}, "definitions": "The permittivity is along the film's normal. For a film of thickness t, 1/C per area is t/(ε ε₀) plus this one interface's inverse capacitance, and a capacitor's other interface adds its own. t counts from where the film would begin if all its atoms had the density of its middle, and each Å by which that plane is moved into the film adds 11.29/ε m²/F. A negative value only means that the film acts thinner than t. The added oxide thickness is the same quantity in Å of SiO₂. The electrode's imperfect screening is included. A small part of that, the Fermi level's rise within its bands, was worked out from its levels outside the program. Here t counts from 1.81 Å above the electrode's highest atom. Our DFT code's own output counts t from the input's dielectric_boundary, midway between the two sides, and lacks that small part, so it prints another value.", "with_relaxed_ions": {"method": "r²SCAN+rVV10, on 6×6 k-points with 0.15 eV of Gaussian smearing. A charged sheet over the film draws in 3×10¹² electrons per cm², and the values come from a straight line through the potential's change in the film. The ions relax in its field, at 0 K, with the film free along its normal and in shear but clamped in its plane. Constant forces cancel those that the first relaxation left.", "program": "Our DFT code (PAW, 500 eV)", "known_error": "The permittivity was a median of 4% from measurements at room temperature, on 39 crystals, but four of the five measured above 30 came out 18 to 110% too high. The inverse capacitance failed its check, and in trials on about 40 stacks a thicker film, a tighter relaxation or an electrode's finer k-mesh moved it by up to 0.8 m²/F, but for one that then fell into another structure. Along one direction, this crystal's permittivity was 37% too high in a stack and 23% in the bulk.", "errors_from_the_lines_bend_and_any_leak_alone": {"permittivity": 0.04, "inverse_capacitance_m2_per_F": 0.06}, "static_permittivity": 11.1, "inverse_interface_capacitance_m2_per_F": 1.7, "added_oxide_thickness_A": 0.6}, "with_frozen_ions": {"method": "r²SCAN+rVV10, on 6×6 k-points with 0.15 eV of Gaussian smearing. A charged sheet over the film draws in 3×10¹² electrons per cm², and the values come from a straight line through the potential's change in the film. The ions are frozen.", "program": "Our DFT code (PAW, 500 eV)", "known_error": "The permittivity was 5% too high on average, against 36 measured crystals. This inverse capacitance wasn't compared with measurements. A k-mesh twice as fine moved it by up to 0.3 m²/F on ten electrodes. VASP repeated it within 0.5 on five of the six stacks that had a value in both codes.", "warnings": ["Some of these results are doubtful; see the notes after them."], "errors_from_the_lines_bend_and_any_leak_alone": {"permittivity": 0.003, "inverse_capacitance_m2_per_F": 0.03}, "electronic_permittivity": 4.27, "inverse_interface_capacitance_m2_per_F": 0.8, "added_oxide_thickness_A": 0.3, "notes_on_the_results": {"warnings": ["The gate stack's results may be far off because 0.3% of the carriers leaked into the film. Try fewer carriers or a smaller smearing width. If the film atoms closest to the channel are conducting, move dielectric_boundary past them."]}}, "bulk_crystal": {"method": "The dielectric response of the film's bulk crystal in r²SCAN+rVV10, along the film's normal, at 0 K and in a fixed cell", "program": "our DFT code", "known_error": "Against measurements, the electronic value was 5% too high on average (41 crystals). The static one was a median of 5% off (43), but up to 60% too high where a mode is soft, and over three times too high in rutile.", "pressure_at_this_lattice_GPa": 0.1, "static_permittivity": 11.1, "electronic_permittivity": 4.27}, "structure": {"about": "As relaxed above. The first 30 atoms are the film's.", "cell_in_the_plane_A": [[4.143, 0.0], [0.0, 4.143]], "symbols": "Br La O O La Br Br La O O La Br Br La O O La Br Br La O O La Br Br La O O La Br Ag Ag Ag Ag Ag Ag Ag Ag Ag Ag", "positions_A": "2.07 0.00 51.86; 0.00 2.08 50.28; 0.00 0.00 49.09; 2.07 2.08 49.09; 2.07 0.00 47.89; 0.00 2.08 46.40; 2.08 0.00 44.36; 0.00 2.07 42.87; 0.00 0.00 41.67; 2.08 2.07 41.67; 2.08 0.00 40.47; 0.01 2.07 38.98; 2.08 0.00 36.94; 0.01 2.07 35.45; 0.01 0.00 34.26; 2.08 2.07 34.26; 2.08 0.00 33.06; 0.01 2.07 31.57; 2.08 0.00 29.53; 0.01 2.07 28.04; 0.01 0.00 26.85; 2.08 2.07 26.85; 2.08 0.00 25.65; 0.01 2.07 24.16; 2.09 -0.01 22.13; 0.02 2.06 20.64; 0.02 4.13 19.44; 2.09 2.06 19.44; 2.09 4.13 18.25; 0.02 2.06 16.72; 3.18 3.04 6.00; 3.18 0.97 7.96; 3.18 3.04 9.96; 3.18 0.97 11.97; 3.16 3.06 13.92; 1.11 0.97 6.00; 1.11 3.04 7.96; 1.10 0.97 9.96; 1.10 3.04 11.97; 1.12 0.96 13.92"}, "run_times": ["structure search with the learned potential PET-MAD and D3 (40 atoms): 79 s on 16 vCPUs (Intel Xeon).", "r²SCAN+rVV10 relaxation of the stack in our DFT code (40 atoms): 122 s on 16 vCPUs (AMD EPYC).", "r²SCAN+rVV10 gating of the stack with frozen ions in our DFT code (40 atoms): 201 s on 16 vCPUs (AMD EPYC).", "r²SCAN+rVV10 gating of the stack with relaxed ions in our DFT code (40 atoms): 667 s on 16 vCPUs (AMD EPYC).", "r²SCAN+rVV10 dielectric response of the bulk crystal in our DFT code (6 atoms): 66 s on 16 vCPUs (Intel Xeon)."]}